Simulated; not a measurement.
{"formula": "CaYSn6", "space_group": "P4/mmm", "property": "optical response and colour of a metal", "method": {"name": "r²SCAN", "program": "dft", "known_error": "In our tests on 21 metals, its reflectance near 633 nm missed the measured one by 4 percentage points in the median, but by 19 to 28 in copper, TiN and AuAl₂, and in an earlier test by 38 in VN."}, "notes": ["The spectrum is that of independent particles, without local fields or spin–orbit coupling. The free electrons' damping isn't calculated, but taken as 0.1 eV. The transitions between bands are smeared by 0.1 eV, and their lifetimes, which would smooth peaks and dips, are left out.", "A reflectance is a flat surface's at normal incidence, and the colour is that of its mirror reflection in daylight. They and ε are means over polarisations. The film is free-standing and has that mean ε, and the sunlight is AM1.5G. The sphere is far smaller than the wavelength, and a value for a range is a mean over photon energy.", "The lowest plasmon is taken as the first energy at which ε₁ rises through zero with an ε₂ under 2, or under 5 if that zero is sharp. The strongest peak of energy loss can lie far higher. Over 8 eV ε₁ often grazes zero, so the plasmon can be many eV wide, and another zero could have counted. Its energy hasn't been tested against measurement.", "The remaining notes are on the crystal's structure and ground state.", "r²SCAN puts grey tin, the reference for Sn, about 0.1 eV per atom too far below white tin, the metal (against the real difference in Mehl et al., arXiv:2010.07168). So a metal's formation energy can be about 0.1 eV too high for each Sn atom, as our fit to measured intermetallics also finds, with a wide scatter. That changes its energy above the hull only where elemental Sn is a competing phase."], "structure": {"cell": {"a": 4.698, "c": 9.501}, "sites": [["Ca", "1a", 0, 0, 0], ["Y", "1b", 0, 0, 0.5], ["Sn", "1c", 0.5, 0.5, 0], ["Sn", "1d", 0.5, 0.5, 0.5], ["Sn", "4i", 0, 0.5, 0.2514]], "relaxed_in": "r²SCAN", "starting_structure": "a calculated one from the Alexandria database"}, "values": {"unscreened_plasma_energy_of_free_electrons_eV": 6.3, "least_unscreened_plasma_energy_over_polarisations_eV": 6.1, "polarisation_of_plasmon_and_onset": "none, as they are those of the mean ε", "lowest_plasmon_eV": 13.55, "interband_onset_eV": null, "reflectance_percent": {"450 nm": 73, "550 nm": 78, "633 nm": 79, "650 nm": 79}, "permittivity_at_633_nm": {"ε1": -27, "ε2": 24}, "interband_ε2": {"0.5 eV": 103, "0.75 eV": 87, "1 eV": 73, "1.25 eV": 53, "1.5 eV": 41, "2 eV": 22, "3 eV": 10, "5 eV": 5.8}, "plasmonic_quality_−ε1/ε2_at_633_nm": 1.1, "colour_CIELAB": {"L*": 91, "a*": 0, "b*": 4, "C*": 4}, "sunlight_absorbed_by_an_opaque_piece_percent": 21, "daylight_through_a_10_nm_film_percent": 18, "width_of_hyperbolic_range_eV": 0.0, "absorption_of_a_small_sphere_in_water_um2_per_um3": {"400 to 700 nm": 11, "700 to 1350 nm": 2.1}, "mean_interband_ε2_from_800_to_2500_nm": 69}, "ground_state": {"method": "r²SCAN", "program": "dft", "energy_above_hull_meV_per_atom": 59, "magnetic_order": "none"}, "notes_on_the_results": {"notes": ["The free electrons' plasma energy is 6.30 eV (6.1 across c and 6.7 along c). With the transitions between bands, the lowest plasmon lies at 13.55 eV, where the mean ε₁ rises through zero and ε₂, with the free electrons' part, is 0.15.", "The mean ε₂ of the transitions between bands is already over 1 at 0.3 eV, the lowest energy that is looked at, so no onset is given. A clear window, in which it stays under 1 just above the plasmon, is looked for only where the plasmon lies under 5 eV.", "The absorption of a small sphere of it in water has no strong, clear peak between 0.5 and 5 eV, but rises to 85 μm² per μm³ by 5 eV. The sphere's plasmon needs ε₁ near −3.5 and a small ε₂."]}, "run_times": {"this_property": ["r²SCAN single point with independent-particle optics (8 atoms, 294 k-points, 147-point k-mesh for the optics, 122 bands, k·p interpolation between the k-points): 76 s on 4 vCPUs (AMD EPYC)."]}}